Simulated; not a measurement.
{"formula": "ScPd3Al2", "space_group": "P4/mmm", "property": "Bader charges", "method": {"name": "r²SCAN, with Bader's analysis of the density", "program": "our DFT code", "known_error": "In our tests on over 100 crystals, our DFT code's and VASP's mean charges of an element differed by 0.01 e in the median, and by about 0.3 e at most, in perchlorates, where our DFT code's match a calculation with all the electrons."}, "notes": ["A Bader charge is not an oxidation state: in a salt it's usually smaller, and in an alloy it also counts how the atoms share the space.", "Our own script averages the atoms' charges, and gives any maximum of the density on a bond between two like atoms of a non-metal or metalloid to those atoms.", "Electrons between the atoms, as in an electride, count as an atom's unless the density has a maximum there."], "values": {"mean_charges_e": {"Sc": 1.55, "Pd": -1.73, "Al": 1.81}, "mean_basin_volumes_Å3": {"Sc": 11.1, "Pd": 22.6, "Al": 6.6}}, "structure": {"cell": {"a": 3.06, "c": 9.84}, "sites": [["Sc", "1a", 0, 0, 0], ["Pd", "1d", 0.5, 0.5, 0.5], ["Pd", "2h", 0.5, 0.5, 0.1968], ["Al", "2g", 0, 0, 0.3431]], "relaxed_in": "r²SCAN", "starting_structure": "a calculated one from the Alexandria database"}, "ground_state": {"method": "r²SCAN", "program": "our DFT code", "energy_above_hull_meV_per_atom": 50, "magnetic_order": "none"}, "run_times": {"this_property": ["Our DFT code, r²SCAN single point with Bader charges (6 atoms, 972 k-points): 20 s on 4 vCPUs (AMD EPYC)."]}}